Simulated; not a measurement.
{"formula": "CaHAsO4", "space_group": "P2/c", "property": "refractive index and optical absorption", "method": {"name": "r²SCAN by independent particles, moved to HSE06's gap, without excitons, local fields, phonons or spin–orbit coupling", "program": "dft", "known_error": "In our tests on 54 crystals with direct gaps over 1.2 eV, it missed the refractive index measured below the gap by 3% on average, while Abbe numbers were about a quarter too high, and absorption near the edge was often only half the measured."}, "notes": ["The remaining notes are on the crystal's structure and ground state.", "The gap in r²SCAN is typically 20 to 30% too narrow, by our tests."], "values": {"refractive_index_at_long_wavelengths": 1.71, "electronic_permittivity": 2.92, "refractive_index_at_589_nm": 1.73, "refractive_index_at_589_nm_by_polarisation": {"at 36° from c": 1.69, "along b": 1.73, "at 36° from a": 1.76}, "birefringence_at_long_wavelengths": 0.063, "birefringence_at_589_nm": 0.065, "abbe_number": 57, "onset_of_direct_absorption_at_1_per_μm_eV": 5.68, "onset_above_band_gap_eV": 0.11, "onset_of_direct_absorption_at_10_per_μm_eV": 6.97, "direct_absorption_at_589_nm_per_μm": 0, "efficiency_of_an_ideal_solar_cell_0.5_μm_thick_by_direct_absorption_percent": 0.0}, "measured": ["Measured on CaHAsO4 (weilite, P-1): refractive index 1.688 (at 589 nm)."], "structure": {"cell": {"a": 4.756, "b": 6.424, "c": 5.428, "beta": 90.34}, "sites": [["Ca", "2e", 0, 0.2066, 0.25], ["H", "2b", 0.5, 0.5, 0], ["As", "2f", 0.5, 0.7919, 0.25], ["O", "4g", 0.2522, 0.0828, 0.9077], ["O", "4g", 0.3244, 0.3718, 0.5485]], "relaxed_in": "r²SCAN", "starting_structure": "a calculated one from the Open Quantum Materials Database"}, "ground_state": {"method": "r²SCAN", "program": "dft", "energy_above_hull_meV_per_atom": 36, "magnetic_order": "none"}, "notes_on_the_results": {"notes": ["Every transition is moved up by 1.18 eV, which makes the least direct gap 5.57 eV, as in HSE06. That is also its band gap.", "The transition across r²SCAN's least direct gap, at Γ, is allowed: its Kane energy 2|p|²/m is 1.10 eV, as a mean over polarisations.", "Some polarisation reaches 1 per μm at 5.59 eV, and at 6.61 eV all of them do, a spread of 1.02 eV. The first polarisation lies at 42° from c and the last at 44° from a, 87° apart.", "Up to 13 eV, the mean ε₂, smoothed by 0.1 eV, has a peak of 4.0 at 11.0 eV.", "The onsets share the error of HSE06's gap. In our tests on crystals other than halides to which it gave 4 to 6 eV, HSE06 missed 14 measured band gaps by 0.4 eV on average, nearly always too narrow, and 28 edges of absorption by as much, either way."]}, "run_times": {"this_property": ["HSE06 single point with band energies (14 atoms, 36 k-points, bands at 6 k-points): 12 s on 16 vCPUs (Intel Xeon).", "r²SCAN single point with independent-particle optics (14 atoms, 96 k-points, 48-point k-mesh for the optics, 99 bands, k·p interpolation between the k-points): 57 s on 4 vCPUs (Intel Xeon).", "r²SCAN single point with independent-particle optics (14 atoms, 96 k-points, 1 k-point for the optics, 34 empty bands): 20 s on 4 vCPUs (Intel Xeon).", "Together these used 8.3 vCPU-minutes."]}}